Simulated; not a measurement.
{"formula": "Ca2NbVO6", "space_group": "P-1", "property": "Bader charges", "method": {"name": "r²SCAN+U (U = 1 eV on V), with Bader's analysis of the density", "program": "our DFT code", "known_error": "In our tests on over 100 crystals, our DFT code's and VASP's mean charges of an element differed by 0.01 e in the median, and by about 0.3 e at most, in perchlorates, where our DFT code's match a calculation with all the electrons."}, "notes": ["A Bader charge is not an oxidation state: in a salt it's usually smaller, and in an alloy it also counts how the atoms share the space.", "Our own script averages the atoms' charges, and gives any maximum of the density on a bond between two like atoms of a non-metal or metalloid to those atoms.", "The remaining notes are on the crystal's structure and ground state.", "In our tests on oxides, the gap in r²SCAN with a U missed measured ones by 0.5 eV on average, and was about as often too wide as too narrow.", "r²SCAN+U can choose the wrong magnetic order, or give one to a crystal that really has none.", "With a U, an order of the d orbitals can distort a crystal far more than it really does."], "values": {"mean_charges_e": {"Ca": 1.61, "Nb": 2.82, "V": 1.99, "O": -1.34}, "mean_basin_volumes_Å3": {"Ca": 11.8, "Nb": 8.7, "V": 7.7, "O": 12.9}}, "structure": {"cell": {"a": 5.442, "b": 5.448, "c": 5.505, "alpha": 119.5, "beta": 119.34, "gamma": 90.31}, "sites": [["Ca", "2i", 0.2529, 0.733, 0.4871], ["Nb", "1a", 0, 0, 0], ["V", "1e", 0.5, 0.5, 0], ["O", "2i", 0.1954, 0.6938, 0.0004], ["O", "2i", 0.2606, 0.1562, 0.9167], ["O", "2i", 0.2939, 0.2917, 0.4913]], "relaxed_in": "r²SCAN+U (U = 1 eV on V)", "starting_structure": "a calculated one from the Alexandria database"}, "ground_state": {"method": "r²SCAN+U", "program": "our DFT code", "energy_above_hull_meV_per_atom": 17, "magnetic_order": "antiferromagnetic"}, "notes_on_the_results": {"notes": ["The remaining notes are on the crystal's structure and ground state.", "The crystal's relaxation began in space group C2/m with 10 atoms in the primitive cell, and didn't keep that symmetry.", "The crystal lies 17 meV per atom above another structure of this formula, one from Alexandria in space group P2_1/c."]}, "run_times": {"this_property": ["Our DFT code, r²SCAN+U single point with Bader charges (20 atoms, 192 k-points, spin-polarised): 60 s on 16 vCPUs (AMD EPYC)."]}}